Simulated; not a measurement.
{"formula": "WMoO4", "space_group": "Cmmm", "property": "Raman spectrum", "method": {"name": "harmonic modes at Γ, from force constants by displacements in r²SCAN+U", "program": "The DFT code, with our own scripts for the modes and their symmetries", "known_error": "In our tests on 11 magnets with a gap, ten of them with a U, half of 62 measured Raman lines were met within 1.2%, and nine in ten within 3.8%."}, "notes": ["Only a few kinds of bond are examined in naming a mode's motion, so it may also stretch others.", "Scattering by magnons is left out.", "The values leave out spin–orbit coupling.", "The remaining notes are on the crystal's structure and ground state.", "The gap in r²SCAN+U may be too narrow, but a U on Mo or W can also open a gap in a crystal that is really a metal.", "The magnetic orders were compared without spin–orbit coupling, which is strong on W, and can change which is lowest.", "r²SCAN+U can choose the wrong magnetic order, or give one to a crystal that really has none."], "caution": "The crystal's structure or ground state is in some doubt; see the notes after the results.", "structure": {"cell": {"a": 6.56, "b": 6.687, "c": 3.222}, "sites": [["W", "2a", 0, 0, 0], ["Mo", "2c", 0.5, 0, 0.5], ["O", "4g", 0.2915, 0, 0], ["O", "4j", 0, 0.1844, 0.5]], "relaxed_in": "r²SCAN+U (U = 3 eV on W and 2.7 eV on Mo)", "starting_structure": "a calculated one from the Alexandria database"}, "values": {"lines_allowed_by_symmetry": 6, "strongest_line_cm-1": null, "strongest_line_percent_of_area": null, "strongest_line_efficiency_1e-9_per_cm_per_sr": null, "total_efficiency_1e-9_per_cm_per_sr": null, "lines": [{"frequency_cm-1": 154, "symmetry": "B1g", "kinetic_energy_and_motion": "O 100%"}, {"frequency_cm-1": 386, "symmetry": "B1g", "kinetic_energy_and_motion": "O 100%"}, {"frequency_cm-1": 485, "symmetry": "B2g", "kinetic_energy_and_motion": "O 100%"}, {"frequency_cm-1": 535, "symmetry": "B3g", "kinetic_energy_and_motion": "O 100%; stretches W–O"}, {"frequency_cm-1": 675, "symmetry": "Ag", "kinetic_energy_and_motion": "O 100%; stretches W–O"}, {"frequency_cm-1": 772, "symmetry": "Ag", "kinetic_energy_and_motion": "O 100%; stretches W–O"}], "optical_modes_by_where_symmetry_allows_them": {"Raman": "2Ag + 2B1g + B2g + B3g", "infrared": "3B1u + 3B2u + 3B3u"}}, "ground_state": {"method": "r²SCAN+U", "program": "dft", "energy_above_hull_meV_per_atom": 0, "magnetic_order": "ferromagnetic"}, "notes_on_the_results": {"notes": ["The lines' areas aren't calculated. The DFT code gives a magnet's only in a GGA, and in PBEsol without a U this one has no gap, or almost none.", "A separate calculation of its harmonic spectrum, by frozen waves, found no imaginary mode at its own wavevectors.", "The remaining notes are on the crystal's structure and ground state.", "The gap depends on the magnetic order: on the k-points of the final runs in r²SCAN+U, an order with opposed spins at +17.7 meV per W or Mo atom has a gap about 1.1 eV wider than the given order's.", "A U works against bonds between atoms of Mo or W, and favours moments in their place. In this crystal, atoms of Mo or W have moments, and their polyhedra share edges or faces. Not all such neighbours really bond. But if these do, their moments, their couplings and the gap may be false, and a form with shorter bonds may be more stable. An oxide may also seem much more stable than it is: of 36 with such moments, the U lowered the energy above the hull in 28, and by over 100 meV per atom in 11."]}, "run_times": {"this_property": ["r²SCAN+U finite-difference Γ-point phonons with their ground state (6 atoms, 512 k-points, spin-polarised): 22 s on one H100 GPU.", "PBEsol single point (6 atoms, 128 k-points, spin-polarised): 6 s on 4 vCPUs (AMD EPYC).", "Together these used 24 vCPU-seconds and 22 s of an H100."]}}